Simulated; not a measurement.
{"formula": "C6H5AgN2S", "space_group": "P2_12_12_1", "property": "band gap", "method": {"name": "HSE06, without phonons or spin–orbit coupling, but for the values that name the coupling", "program": "dft", "known_error": "In our tests on 80 compounds of Cu or Ag, HSE06 missed the measured gap by 0.35 eV on average, and was usually too narrow."}, "notes": ["Coordinates of k are in the reciprocal axes of the conventional cell."], "values": {"band_gap_eV": 3.47, "gap_type": "indirect", "valence_top_at": "Γ", "conduction_bottom_at": "zone-boundary point k = (0.5, 0, 0)", "least_direct_gap_eV": 3.67, "least_direct_gap_at": "Γ", "band_gap_with_spin_orbit_eV": 3.46}, "structure": {"cell": {"a": 3.853, "b": 10.868, "c": 17.495}, "sites": [["Ag", "4a", 0.1868, 0.22, 0.2719], ["C", "4a", 0.1061, 0.9101, 0.4469], ["C", "4a", 0.1018, 0.9796, 0.3803], ["C", "4a", 0.1126, 0.9215, 0.0091], ["C", "4a", 0.1274, 0.8584, 0.9403], ["C", "4a", 0.212, 0.4825, 0.8127], ["C", "4a", 0.2511, 0.9603, 0.5124], ["N", "4a", 0.2148, 0.5901, 0.8094], ["N", "4a", 0.2315, 0.0939, 0.3769], ["H", "4a", -0.0041, 0.8183, 0.4467], ["H", "4a", -0.0106, 0.9438, 0.3279], ["H", "4a", -0.0038, 0.8796, 0.0591], ["H", "4a", 0.0231, 0.766, 0.9349], ["H", "4a", 0.2575, 0.9087, 0.5654], ["S", "4a", 0.2066, 0.3316, 0.8208]], "relaxed_in": "r²SCAN+rVV10", "starting_structure": "a measured one from the Crystallography Open Database"}, "ground_state": {"method": "r²SCAN+rVV10", "program": "dft", "energy_above_hull_meV_per_atom": 253, "band_gap_eV": 2.55, "magnetic_order": "none"}, "notes_on_the_results": {"notes": ["The gap with spin–orbit coupling is HSE06's, less the 0.01 eV that the coupling takes from the gap in r²SCAN on this structure.", "The remaining notes are on the crystal's structure and ground state.", "Its volume ends 7% smaller than in the measured structure from which it began. The calculation leaves out thermal and zero-point expansion."]}, "run_times": {"this_property": ["HSE06 single point with band energies (60 atoms, 12 k-points, bands at 4 k-points): 50 s on 32 vCPUs (AMD EPYC).", "r²SCAN single point (60 atoms, 16 k-points): 37 s on 4 vCPUs (AMD EPYC).", "r²SCAN single point (60 atoms, 60 k-points): 27 s on 16 vCPUs (AMD EPYC).", "r²SCAN single point with band energies, 2 runs (60 atoms, 16 k-points): 21 s (bands at 15 k-points) and 36 s (bands at 46 k-points) on 16 vCPUs (AMD EPYC).", "r²SCAN+SOC single point with band energies (60 atoms, 16 k-points, with a search for the band edges over many further k-points): 4.5 min on 16 vCPUs (AMD EPYC).", "Together these used 2.1 vCPU-hours.", "Of these, the runs added for a study of the band edges with spin–orbit coupling (methods run: r²SCAN, r²SCAN+SOC) used 97 vCPU-minutes.", "A calculation may also rest on runs that weren't added for it."]}}